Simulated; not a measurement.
{"formula": "SiO2", "space_group": "I4/mmm", "property": "spin–orbit splittings at the band edges", "method": {"name": "r²SCAN with spin–orbit coupling", "program": "dft", "known_error": "In our tests on 11 semiconductors with no atom heavier than tellurium, r²SCAN's split-off energies were typically 5% under the measured ones (in Carrier and Wei, arXiv:cond-mat/0403409), while its gaps are usually too narrow, and its spin splittings have had only one test against measurement (Sakano et al., arXiv:1205.3005)."}, "notes": ["The bands, and so the gap, were made self-consistent with spin–orbit coupling, with no atom moved.", "The crystal has an inversion, which with time reversal keeps every level twofold, so no band's spins are split.", "The remaining notes are on the crystal's structure and ground state.", "The gap in r²SCAN is typically 20 to 30% too narrow, by our tests."], "caution": "The crystal's structure or ground state is in some doubt; see the notes after the results.", "structure": {"cell": {"a": 13.04, "c": 5.248}, "sites": [["Si", "16l", 0.1187, 0.2897, 0], ["O", "8h", 0.1865, 0.1865, 0], ["O", "8i", 0.2571, 0, 0], ["O", "16k", 0.143, 0.643, 0.25]], "relaxed_in": "r²SCAN", "starting_structure": "a calculated one from the Alexandria database"}, "values": {"r²SCAN_gap_without_the_coupling_eV": 6.26, "r²SCAN_gap_with_the_coupling_eV": 6.26, "valence_top_at": "Γ", "conduction_bottom_at": "Γ", "valence_spin_splitting_meV": 0, "valence_spin_splitting_coefficient_α_eV_Å": 0, "conduction_spin_splitting_meV": 0, "conduction_spin_splitting_coefficient_α_eV_Å": 0}, "measured": ["Measured on SiO2 (phase not stated): band gap 9.0 eV (indirect).", "Measured on SiO2 (phase not stated): band gap 9.0 eV (300 K)."], "ground_state": {"method": "r²SCAN", "program": "dft", "energy_above_hull_meV_per_atom": 18, "magnetic_order": "none"}, "notes_on_the_results": {"notes": ["Without the coupling, neither edge is a threefold level that lies clear of the other bands, so no split-off energy is given.", "The remaining notes are on the crystal's structure and ground state.", "The crystal lies 18 meV per atom above another structure of this formula, a measured one (COD 9005017) in space group P3_221."]}, "run_times": {"this_property": ["r²SCAN+SOC single point with band energies (24 atoms, 24 k-points, with a search for the band edges over many further k-points): 17 s on 16 vCPUs (Intel Xeon)."]}}